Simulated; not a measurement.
{"formula": "LuAgSn", "space_group": "P-62m", "property": "electron–phonon coupling and superconductivity", "method": {"name": "Harmonic phonons and their coupling to the electrons by linear response in r²SCAN, without spin–orbit coupling, and then the isotropic Eliashberg equations, with an assumed μ* of 0.13, the conventional value (arXiv:cond-mat/9604124), which we take at the phonons' root mean square energy", "program": "dft", "known_error": "In our tests on 39 superconductors it gave 0.3 to 5.5 times the measured transition temperature, and typically 1.3 times, on 20 its λ was typically 1.5 times the value inferred from experiment, and a few metals that hardly superconduct, or don't, got transitions of up to 12 K."}, "notes": ["The mesh of phonons stands for a supercell 13 Å wide. The electrons' smearing of 0.4 eV, with which the phonons were calculated, can hide a weak charge-density wave. For the sums over the Fermi surface, the phonons and their coupling were interpolated onto a much denser mesh.", "A transition temperature of zero means that none was found down to 0.1 K.", "The remaining notes are on the crystal's structure and ground state.", "A real form can lie above another if it is made at high pressure or temperature. DFT can also misrank two forms, as r²SCAN puts rutile above anatase, and hcp Co above bcc."], "caution": "Some of these results are doubtful; see the notes after them.", "structure": {"cell": {"a": 7.272, "c": 4.426}, "sites": [["Lu", "3f", 0.4312, 0, 0], ["Ag", "3g", 0.7535, 0, 0.5], ["Sn", "1a", 0, 0, 0], ["Sn", "2d", "1/3", "2/3", 0.5]], "relaxed_in": "r²SCAN", "starting_structure": "a calculated one from the Materials Project"}, "values": {"electron_phonon_coupling_lambda": 0.12, "lambda_by_the_element_that_moves": {"Lu": 0.05, "Ag": 0.04, "Sn": 0.04}, "three_lowest_branches_share_of_lambda_percent": 21, "most_strongly_coupled_share_of_the_zone_that_gives_half_of_lambda_percent": 12, "superconducting_temperature_K": 0.0, "superconducting_temperature_at_other_mu_star_K": {"0.10": 0, "0.16": 0}, "superconducting_temperature_anisotropic_K": 0.0, "sommerfeld_coefficient_with_phonon_enhancement_mJ_per_K2_per_mol_of_formula_units": 0.99, "states_of_both_spins_at_fermi_level_per_eV_per_atom": 0.12, "plasma_energy_eV": 1.9, "root_mean_square_fermi_speed_1e6_m_per_s": 0.49, "coupling_weighted_logarithmic_mean_phonon_energy_meV": 9.7, "coupling_weighted_root_mean_square_phonon_energy_meV": 12, "lambda_times_mean_square_phonon_energy_meV2": 18, "phonon_energy_below_which_half_of_lambda_lies_meV": 10, "highest_phonon_energy_meV": 23}, "ground_state": {"method": "r²SCAN", "program": "dft", "energy_above_hull_meV_per_atom": 15, "magnetic_order": "none"}, "notes_on_the_results": {"notes": ["With an eighth of the points on the mesh for the Fermi surface, λ comes out 2% lower. The full mesh's density of states is within 3% of the converged one. The phonons' own mesh wasn't refined. At q = (0, 0, 0.5) and q = (0.5, 0, 0.5) in the reciprocal axes of the cell that is given, where a distortion would double the primitive cell, the phonons are merely interpolated, so an instability there could be missed.", "The remaining notes are on the crystal's structure and ground state.", "The crystal lies 15 meV per atom above another structure of this formula, one from the Materials Project in space group P6_3mc."]}, "run_times": {"this_property": ["r²SCAN single point, 2 runs (9 atoms): 10 s (80 k-points) and 25 s (539 k-points) on 4 vCPUs (Intel Xeon 6975P-C).", "r²SCAN relaxation (9 atoms, 225 k-points, 3 steps): 19 s on 4 vCPUs (Intel Xeon 6975P-C).", "r²SCAN DFPT electron–phonon coupling with its ground state, Boltzmann resistivity and Eliashberg equations (9 atoms, 324 k-points, 12-point q-mesh, 2,592-point fine k- and q-mesh): 17 min on 60 vCPUs (AMD EPYC).", "Together these used 17 vCPU-hours."]}}